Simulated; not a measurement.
{"formula": "NaBaZr2F11", "space_group": "I4_1/a", "property": "orbital make-up of the electronic states", "method": {"name": "r²SCAN, with Löwdin's projections of the states", "program": "our DFT code", "known_error": "In our tests on 61 crystals, our DFT code and VASP agreed within 0.05 eV on a centre and 1 point on a share nine times in ten, but another choice of orbitals often changes a share by 10 to 60% of itself, and typically moves a centre by 0.1 eV, or by 0.3 for an early metal's d and 0.7 for a metal's p."}, "notes": ["Our DFT code projects the states on free atoms' orbitals, made orthogonal by Löwdin's method, and our own script averages over energy, so counts and shares are approximate.", "A shell's centre is the mean energy of the middle 80% of its filled states, over all its element's atoms, and its marks are the means around their 10% and 90% points. Its count includes its share of the bonds, so a formally empty shell has one too.", "What a shell has below the lowest energy that is counted, as in the 2s bands of N, O and F, is left out, so its count can be short.", "Energies are from the valence-band top, and states are counted down to −12 eV, or −17 for Ba 5p. A shell may have gaps between its marks, so its centre is a mean and needn't be a level. Weight in a distant band can pull a mark far out, and the centre too.", "The shares of the highest filled and the lowest empty state are means over any states that are degenerate with them. Those within 0.3 eV can differ, since a flatter band nearby can outweigh that state.", "The rest of the states lies in shells that aren't named, such as most elements' outer s, or in no orbital, as between the atoms. Most metals' empty p shells aren't projected on, so their neighbours' counts and shares take in part of that weight.", "The empty d shell of Ba is projected on for the shares, and not for the counts.", "The d shell of Ba is wide enough to take in part of the neighbours' states, so its weight in the filled states can be too high.", "These states are calculated without spin–orbit coupling, which would split Ba 5p.", "The remaining notes are on the crystal's structure and ground state.", "The gap of a halide in r²SCAN is typically 25 to 35% too narrow, by our tests."], "structure": {"origin_choice": 2, "cell": {"a": 8.233, "c": 23.578}, "sites": [["Na", "8e", 0, 0.25, 0.0105], ["Ba", "8e", 0, 0.25, 0.5364], ["Zr", "16f", 0.1395, 0.0357, 0.8747], ["F", "8e", 0, 0.25, 0.3769], ["F", "16f", 0.0693, 0.0462, 0.0759], ["F", "16f", 0.0724, 0.0377, 0.1766], ["F", "16f", 0.1142, 0.4393, 0.4533], ["F", "16f", 0.1114, 0.4316, 0.2984], ["F", "16f", 0.1162, 0.442, 0.6252]], "relaxed_in": "r²SCAN", "starting_structure": "a measured one from the Crystallography Open Database"}, "values": {"filled_shells": {"Ba 5p": {"electrons_per_atom": 5.9, "centre_eV": -8.16, "lower_mark_eV": -8.3, "upper_mark_eV": -6.9}, "Zr 4d": {"electrons_per_atom": 1.4, "centre_eV": -2.85, "lower_mark_eV": -3.6, "upper_mark_eV": -1.5}, "F 2p": {"electrons_per_atom": 5.6, "centre_eV": -1.51, "lower_mark_eV": -3.2, "upper_mark_eV": -0.3}}, "shares_within_0.3_eV_of_the_valence_band_top_percent": {"F 2p": 98, "the rest": 1}, "shares_within_0.3_eV_of_the_conduction_band_bottom_percent": {"Zr 4d": 86, "F 2p": 11, "the rest": 3}, "shares_of_the_highest_filled_state_percent": {"F 2p": 99}, "shares_of_the_lowest_empty_state_percent": {"Zr 4d": 90, "F 2p": 7, "Ba 5d": 1, "the rest": 2}}, "ground_state": {"method": "r²SCAN", "program": "our DFT code", "energy_above_hull_meV_per_atom": 0, "magnetic_order": "none"}, "notes_on_the_results": {"notes": ["The highest energy at which Ba 5p holds most of the states is −8.04 eV, and the next band begins 4.15 eV above that."]}, "run_times": {"this_property": ["Our DFT code, r²SCAN single point with density of states, 2 runs (60 atoms, 4×4×4 k-mesh, 7×7×7 k-mesh for the density of states): 2.1 to 2.4 min each on 16 vCPUs (AMD EPYC).", "Of these, the runs added for the analysis of the shells (methods run: r²SCAN) used 33 vCPU-minutes.", "Of these, the runs added for the analysis of the band edges (methods run: r²SCAN) used 38 vCPU-minutes.", "A calculation may also rest on runs that weren't added for it."]}}